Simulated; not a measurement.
{"formula": "AgFeSe2", "space_group": "I-42d", "property": "relaxed structure and ground state", "method": {"name": "LAK", "program": "VASP 6.6.1", "in_general": "The crystal is relaxed with density functional theory in VASP, a plane-wave PAW code, using LAK, a meta-GGA functional, with spin. DFT starts from a learned potential's guess (PET-MAD or PET-OMat) where that lies near the starting structure, and from the starting structure too where the guess goes far. A few collinear magnetic orders are tried wherever a moment survives, and the relaxation keeps the starting symmetry unless such an order lowers it. All this is at 0 K, for perfectly ordered crystals, without zero-point energy, spin–orbit coupling, a Hubbard U or long-range dispersion forces. VASP gives the energies, forces and stresses, and our own optimiser moves the atoms and the cell, with the stress corrected for the finite cutoff."}, "structure": {"cell": {"a": 6.071, "c": 11.193}, "sites": [["Ag", "4a", 0, 0, 0], ["Fe", "4b", 0, 0, 0.5], ["Se", "8d", 0.2935, 0.25, 0.125]], "relaxed_in": "LAK", "starting_structure": "a calculated one from the Alexandria database", "before_relaxation": {"space_group": "I-42d", "cell": {"a": 5.92, "c": 11.084}, "sites": [["Ag", "4a", 0, 0, 0], ["Fe", "4b", 0, 0, 0.5], ["Se", "8d", 0.2869, 0.25, 0.125]]}}, "values": {"volume_Å3_per_atom": 25.78, "density_g_per_cm3": 5.18, "formation_energy_eV_per_atom": -0.393, "band_gap_eV": 0.97, "least_direct_gap_eV": 1.24, "magnetic_order": "antiferromagnetic", "net_spin_moment_μB_per_formula_unit": 0.0, "largest_atomic_spin_moment_μB": 3.63}, "notes_on_the_results": {"notes": ["Relaxed AgFeSe₂: space group I-42d, 8 atoms in the primitive cell, 25.78 Å³ per atom, 5.18 g/cm³", "Neighbours: Ag has 4 Se at 2.73 Å [AgSe₄ tetrahedron, angles 105 to 118°]. Fe has 4 Se at 2.42 Å [FeSe₄ tetrahedron]. Se has 2 Fe at 2.42 Å (117° apart) and 2 Ag at 2.73 Å.", "Formation energy: −0.393 eV per atom, from fcc Ag (space group Fm-3m), ferromagnetic bcc Fe (space group Im-3m) and trigonal Se (space group P3_121).", "Magnetism: antiferromagnetic, with no net moment. Spins are opposed in all of the Fe–Fe pairs at 4.13 Å. The spins form alternating (001) layers, 2.8 Å apart. The moments within atomic spheres, whose radii are about 0.4 of each atom's shortest bond and so grow with it, are Fe ±3.63 μB.", "This is the lowest state found from seven collinear starts. On the structure relaxed from parallel spins, rougher runs with fewer k-points give the states these energies in meV per Fe, by the share of Fe–Fe pairs that are opposed: this order (all at 4.17 Å and none at 6.10 Å), −339; 3/4 at 4.17 Å and half at 6.10 Å, −279; half at 4.17 Å and none at 6.10 Å, −208; half at 4.17 Å and all at 6.10 Å, −202; parallel, 0. With each relaxed and with the full k-points, this state lies 363 meV per Fe below parallel spins. The list leaves out further states, from −133 up. In the list, the state at 0 is a metal.", "Band gap (LAK): 0.97 eV, indirect, from the zone-boundary point k = (0.5, 0.5, 0) to the zone-boundary point k = (0, 0, 1). The least direct gap is 1.24 eV, at a point near k = (0.6, 0, 0). Here k is in the reciprocal axes of the conventional cell."]}, "run_times": {"this_calculation": ["The learned potential PET-OMat, first guess at the structure, which DFT may not use (8 atoms): 9 s on 4 vCPUs (AMD EPYC).", "VASP, LAK single point, 5 runs (8 atoms, light settings): from 2.6 min (147 k-points) to 6.2 min (147 k-points, spin-polarised) on 4 vCPUs (Intel Xeon), summing to 25 min.", "VASP, LAK single point, 6 runs (spin-polarised): from 3.2 min (8 atoms, 5×5×5 k-mesh) to 14 min (16 atoms, 64 k-points, light settings) on 16 vCPUs, summing to 54 min.", "The learned potential PET-OMat, finite-difference Hessian to precondition DFT's relaxation, 2 runs (8 atoms): 7 to 10 s each on 4 vCPUs (AMD EPYC).", "VASP, LAK relaxation, 2 runs (8 atoms, spin-polarised): 9.4 min (3×3×3 k-mesh, 6 steps) and 17 min (5×5×5 k-mesh, 5 steps) on 16 vCPUs.", "VASP, LAK single point with band energies (8 atoms, 5×5×5 k-mesh, bands at 102 k-points, spin-polarised): 8.3 min on 16 vCPUs (AMD EPYC).", "Together these used 25 vCPU-hours."]}}